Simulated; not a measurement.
{"formula": "Bi2Te2S", "space_group": "R-3m", "property": "point defect", "of": {"defect": "S on Te's site"}, "method": {"name": "HSE06 supercell at one k-point, with the atoms held where r²SCAN+rVV10 left them after a search in PBEsol, and corrected for its size", "program": "VASP 6.6.1, with our DFT code for the band gap and the permittivities, and pydefect 0.10.1 for the correction", "known_error": "This sort of defect wasn't checked systematically, but donors' levels deeper than 0.1 eV were 0.3 eV from measured ones on average, and anion vacancies' 0.5 eV."}, "notes": ["Charges from +2 to −2 were calculated, in a supercell of 50 atoms whose images lie 11.3 Å apart. There, at one mean-value k-point, away from Γ, VASP relaxed 15 defect structures with PBEsol, and then, with r²SCAN+rVV10, the best at each charge that the defect held. A relaxation stops, often at its first step in the second functional, once it is predicted to gain under 4 meV more in the first or 8 meV in the second, and that gain is counted. One that runs out of steps may have up to 50 meV left. The size correction (after Kumagai and Oba) uses a static permittivity of 16 to 84 by axis.", "An electron that might trap itself beside it wasn't sought. Only the nearest neighbours are listed, so longer bonds may be left out.", "The remaining notes are on the crystal's structure and ground state.", "The ground state's two gaps alone don't show whether spin–orbit coupling has inverted the bands.", "Without spin–orbit coupling, the gap in r²SCAN+rVV10 of a compound of Pb, Bi or Po can be far wider than the real one, as it is in PbTe and Bi₂Te₃.", "With spin–orbit coupling a gap in r²SCAN+rVV10 is usually too narrow, unless the bands are inverted, so it needn't be nearer the real one than the gap without."], "caution": "The crystal's structure or ground state is in some doubt; see the notes after the results.", "structure": {"cell": {"a": 4.256, "c": 30.538}, "sites": [["Bi", "6c", 0, 0, 0.3901], ["Te", "6c", 0, 0, 0.2185], ["S", "3a", 0, 0, 0]], "relaxed_in": "r²SCAN+rVV10", "starting_structure": "a measured one from the Crystallography Open Database"}, "values": {"host_band_gap_eV": 0.78, "stable_charges": [0], "transition_levels": []}, "ground_state": {"method": "r²SCAN+rVV10", "program": "our DFT code", "energy_above_hull_meV_per_atom": 0, "magnetic_order": "none"}, "notes_on_the_results": {"notes": ["VASP then ran HSE06 on one of the defect's structures and on the perfect cell, with the atoms held. Those are the states that were stable in r²SCAN or might become so, and the hybrid hasn't tested any other charge. The valence-band top is the perfect cell's highest level, moved by r²SCAN's step from its k-point to the true top, and the gap of 0.8 eV is HSE06's by our DFT code. These values leave out spin–orbit coupling, which narrows the ground state's gap by 0.41 eV.", "The defect is neutral at every Fermi level, with no level found in the gap. No positive state was found to be stable in the gap. No negative state was found to be stable in the gap.", "Counting from the valence-band top, the study from r²SCAN+rVV10's energies, in the same gap, has no level in the gap.", "At a charge of 0, it has 3 Bi at 2.75 Å, where Te had 3 Bi at 3.03 Å, and lies 0.4 Å off the site.", "The remaining notes are on the crystal's structure and ground state.", "Learned potentials relaxed some other structures of this formula and put them higher, and DFT didn't calculate them, so one may still be lower."]}, "run_times": {"this_property": ["Our DFT code, r²SCAN single point, 2 runs (5 atoms): 3 s (64 k-points) and 5 s (338 k-points) on 4 vCPUs (AMD EPYC).", "Our DFT code, r²SCAN single point with band energies, 3 runs (5 atoms): from 3 s (169 k-points, bands at 3 k-points) to 6 s (169 k-points, bands at 88 k-points) on 4 vCPUs, summing to 14 s.", "Our DFT code, HSE06 single point with band energies (5 atoms, 100 k-points, bands at 3 k-points): 28 s on 16 vCPUs (AMD EPYC).", "Our DFT code, r²SCAN DFPT Γ-point phonons, permittivity and Born charges with their ground state (5 atoms, 338 k-points, further k-points of its own for the field's response): 2.3 min on 4 vCPUs (Intel Xeon 6975P-C).", "pydefect, finite-size charge corrections, 14 runs: 2 to 3 s each on 4 vCPUs (Intel Xeon), summing to 29 s.", "Its runs, timed or not, include those on the perfect crystal, and the semilocal search for the defect's structures."]}}